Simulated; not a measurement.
{"what": "The passage of one Mn atom through monolayer GaS with no defect.", "series": ["Metals through monolayer GaS with no defect (the metal changes)", "Mn through openings in monolayer GaS (the opening changes)", "Mn through sheets with no defect (the sheet changes)"], "method": "Plane-wave PAW DFT in our DFT code, with a smooth cutoff about 480 eV, Gaussian smearing of 0.01 eV, a dipole correction and a search for lower electronic states at each minimum and top. Structures, and every value that names no other method, are from r²SCAN+rVV10 on Γ alone, at its own lattice constant. The values of HSE06+rVV10, rev-vdW-DF2, RPBE are single points at those structures, and not their own minima or saddles. HSE06's rVV10 has our DFT code's own fitted damping. RPBE has no dispersion. VASP 6.6.1 repeated r²SCAN+rVV10's single points with its own PAW datasets, at 600 eV. Each value under energies includes the change that r²SCAN+rVV10 gave on a Γ-centred 3×3 k-mesh. The periodic cell is neutral, with one guest, and the sheet free-standing, with no substrate, metal film or field. Energies are static, with no zero-point or thermal terms, and with collinear spin and no spin–orbit coupling.", "search": "The learned potential PET-MAD-S 1.6 proposed the structures: it dropped the atom on up to ten spots of each face (or of one, where they're alike) and put it at 16 random places in the sheet, all within 2.7 Å of the cell's middle, and relaxed 3 ways through, of which 1 had its minima relaxed in DFT. The minima and tops given here were then relaxed in r²SCAN+rVV10, with every atom free and the cell fixed, the tops by a climbing elastic band. The atom was also dropped on any of the usual sites that those lacked in r²SCAN+rVV10 itself. The path is the lowest over all those hops, which may be joined through copies by symmetry. Hops that looked far lower than the highest weren't climbed. No path was tried on which the atom stays behind in place of one of the sheet's, so a lower route may exist.", "lab_check": "The barriers are unchecked, as we found no measured one for a metal's passage through a known opening. Against related measurements, mostly on supported sheets or bulk crystals, r²SCAN+rVV10 missed two of our marks. Taking a top under the free atom's energy plus 0.3 eV as passable, it gave 4 of 5 reported outcomes (3 of them inferred with DFT's help), but not the only one that was blocked, Au at bilayer silica. For K on graphene it gave a binding 46% (0.46 eV) stronger, and a height just over 7% lower, than those on graphite, against marks of 25% and 7%. It met our marks on 6 bond lengths in graphene's holes (1.2% off on average; 4 are EXAFS fits of N-doped carbon powders) and on adatoms' sites and magnetism (5 of 6 right, but not Co's site).", "known_errors": "The search can miss a lower path or minimum. A second one, with other random starts and twice the effort, moved 5 of 58 random cases' barriers by over 0.1 eV: one down by 0.4 eV (53%), and four up by 8 to 14%. Another learned potential led DFT to a barrier over 0.1 eV lower in 2 of 27 (by 4 to 5%), and to such a deeper minimum in 1 of 28 (by 7% of its binding). Cells about twice as large moved 10 barriers by 0.05 eV on average (1.5% of their mean, but 45% of the smallest), and their binding energies by up to 7%, though the cases that depend most on the k-mesh weren't among them. In 4 cases VASP, on the same structures, differed by up to 0.02 eV in the barrier (at most 8%) and up to 0.13 eV in the binding energy (29% of that one).", "definitions": "A minimum counts if the guest has pulled none of the sheet's atoms from its place, or else only where no other was found. A landing is the lowest such one that an atom dropped from that side relaxed into, which can lie within the sheet, or at which the proposed paths stopped at over 2.8 Å from the middle on that side, if the way from there has the same top. A barrier is the path's top over that landing, so it leaves out the energy to get away again afterwards. The binding energy is the free atom's and the empty sheet's, less that of the deepest minimum that counts, which needn't lie on the path. A height is over the sheet's middle plane, as that lies about the atom. The solid metal is Mn started in its antiferromagnetic γ form, which in r²SCAN+rVV10 slides to bcc. An atom is out of its place if it has lost over half of its bonds or, except at a landing, if the guest has taken its site. Such exchanges weren't searched for, and can lie much deeper.", "empty_sheet": {"cell": "Ga32S32", "unstrained_lattice_constant_A": 3.577, "faces_are_alike": true, "widest_straight_channel_radius_to_the_nuclei_A": 2.06, "cell_moment_muB": {"r²SCAN+rVV10": 0.0, "HSE06+rVV10": 0.0, "rev-vdW-DF2": 0.0, "RPBE": 0.0, "r²SCAN+rVV10 in VASP": 0.0}, "highest_filled_and_lowest_empty_level_from_the_upper_vacuum_eV": {"r²SCAN+rVV10": [-6.58, -3.68], "HSE06+rVV10": [-6.94, -3.62]}}, "free_atom_moment_muB": {"r²SCAN+rVV10": 5.0, "HSE06+rVV10": 5.0, "rev-vdW-DF2": 5.0, "RPBE": 5.0, "r²SCAN+rVV10 in VASP": 5.0}, "outcome": "A trap lies on the path, out of which the atom has to climb about 1.4 eV in r²SCAN+rVV10, more than the barrier from above. In r²SCAN+rVV10 the cell's moment is 5 μB at the upper landing and 3 at the top, so the barrier assumes that the spin changes freely on the way.", "energies": {"barrier_from_above_eV": {"r²SCAN+rVV10": 0.62, "HSE06+rVV10": 1.07, "rev-vdW-DF2": 0.17, "RPBE": 0.44, "r²SCAN+rVV10 in VASP": 0.64}, "binding_energy_eV": {"r²SCAN+rVV10": 1.08, "HSE06+rVV10": 0.22, "rev-vdW-DF2": 1.54, "RPBE": 1.05, "r²SCAN+rVV10 in VASP": 1.05}, "top_over_the_free_atom_eV": {"r²SCAN+rVV10": 0.34, "HSE06+rVV10": 1.11, "rev-vdW-DF2": -0.15, "RPBE": 0.52, "r²SCAN+rVV10 in VASP": 0.35}, "top_over_the_deepest_minimum_eV": {"r²SCAN+rVV10": 1.42, "HSE06+rVV10": 1.33, "rev-vdW-DF2": 1.39, "RPBE": 1.56, "r²SCAN+rVV10 in VASP": 1.4}, "deepest_minimum_over_the_solid_metal_eV": {"r²SCAN+rVV10": 2.38}, "top_over_the_solid_metal_eV": {"r²SCAN+rVV10": 3.79}}, "agreement": {"barrier_from_above": "The 4 functionals span 0.90 eV (145% of r²SCAN+rVV10's value), and agree on the sign.", "binding_energy": "The 4 functionals span 1.32 eV (122% of r²SCAN+rVV10's value), and agree on the sign.", "top_over_the_free_atom": "The 4 functionals span 1.26 eV (371% of r²SCAN+rVV10's value), and differ in sign."}, "landing_from_above": {"height_A": 4.12, "nearest_neighbours_A": {"S": [2.68, 2.69, 2.69]}, "guest_hirshfeld_moment_muB": 5.27, "guest_bader_charge_e": 0.61, "largest_move_of_a_sheet_atom_A": 0.08, "cell_moment_muB": {"r²SCAN+rVV10": 5.0, "HSE06+rVV10": 5.0, "rev-vdW-DF2": 5.0, "RPBE": 5.0, "r²SCAN+rVV10 in VASP": 5.0}, "highest_filled_and_lowest_empty_level_from_the_upper_vacuum_eV": {"r²SCAN+rVV10": [-3.84, -3.59], "HSE06+rVV10": [-3.85, -3.51]}}, "deepest_minimum": {"height_A": 0.01, "nearest_neighbours_A": {"Ga": [2.44, 2.44, 2.44, 2.44, 2.44, 2.44]}, "guest_hirshfeld_moment_muB": 2.9, "guest_bader_charge_e": 0.29, "largest_move_of_a_sheet_atom_A": 0.53, "cell_moment_muB": {"r²SCAN+rVV10": 3.0, "HSE06+rVV10": 3.0, "rev-vdW-DF2": 3.0, "RPBE": 3.0, "r²SCAN+rVV10 in VASP": 3.0}, "highest_filled_and_lowest_empty_level_from_the_upper_vacuum_eV": {"r²SCAN+rVV10": [-5.59, -4.17], "HSE06+rVV10": [-5.84, -3.84]}}, "top_of_the_path": {"height_A": 0.98, "nearest_neighbours_A": {"Ga": [2.27, 2.38, 2.48, 2.57], "S": [2.4, 2.51]}, "guest_hirshfeld_moment_muB": 3.12, "guest_bader_charge_e": 0.6, "largest_move_of_a_sheet_atom_A": 0.58, "cell_moment_muB": {"r²SCAN+rVV10": 3.0, "HSE06+rVV10": 3.0, "rev-vdW-DF2": 3.0, "RPBE": 3.0, "r²SCAN+rVV10 in VASP": 3.0}, "highest_filled_and_lowest_empty_level_from_the_upper_vacuum_eV": {"r²SCAN+rVV10": [-4.82, -4.18], "HSE06+rVV10": [-5.05, -4.06]}, "energy_of_bending_the_sheet_alone_eV": 1.76}, "path": {"about": "From above to below, in r²SCAN+rVV10, without the finer mesh. Energies count from the landing from above, and the images' include the smearing's entropy.", "steps": [{"minimum_eV": 0.0, "height_A": 4.12, "nearest_neighbours_A": {"S": [2.68, 2.69, 2.69]}}, {"hop": "climbed", "top_eV": 0.25, "images_height_A": [4.12, 4.24, 3.8, 3.31, 2.59], "images_eV": [0.0, 0.14, 0.16, 0.25, -0.36], "images_cell_moment_muB": [5.0, 5.0, 5.0, 5.0, 3.0]}, {"minimum_eV": -0.36, "height_A": 2.59, "nearest_neighbours_A": {"S": [2.16, 2.44, 2.45], "Ga": [2.4, 2.41]}}, {"hop": "climbed", "top_eV": 0.69, "images_height_A": [2.59, 2.55, 2.54, 2.08, 0.98, 0.46, -0.07, -0.4, 0.01], "images_eV": [-0.36, -0.31, -0.29, 0.1, 0.69, 0.24, 0.35, 0.15, -0.68], "images_cell_moment_muB": [3.0, 3.0, 3.0, 3.0, 3.0, 3.0, 3.0, 3.0, 3.0], "its_dips_relaxed": [{"minimum_eV": -0.68, "height_A": 0.05, "nearest_neighbours_A": {"Ga": [2.43, 2.43, 2.43, 2.45, 2.45, 2.45]}}]}, {"minimum_eV": -0.68, "height_A": 0.01, "nearest_neighbours_A": {"Ga": [2.44, 2.44, 2.44, 2.44, 2.44, 2.44]}}, {"hop": "climbed", "top_eV": 0.69, "images_height_A": [0.01, -0.42, -0.2, -0.03, -0.12, -0.47, -0.97, -2.39, -2.59], "images_eV": [-0.68, 0.04, 0.36, 0.03, -0.63, 0.28, 0.69, -0.21, -0.36], "images_cell_moment_muB": [3.0, 3.0, 3.0, 3.0, 3.0, 3.0, 3.0, 3.0, 3.0], "its_dips_relaxed": [{"minimum_eV": -0.68, "height_A": -0.01, "nearest_neighbours_A": {"Ga": [2.44, 2.44, 2.44, 2.44, 2.44, 2.44]}}]}, {"minimum_eV": -0.36, "height_A": -2.59, "nearest_neighbours_A": {"S": [2.16, 2.44, 2.45], "Ga": [2.4, 2.41]}}, {"hop": "a copy of another by symmetry", "top_eV": 0.25, "images_height_A": [-2.59, -3.31, -3.8, -4.24, -4.12], "images_eV": [-0.36, 0.25, 0.16, 0.14, 0.0], "images_cell_moment_muB": [3.0, 5.0, 5.0, 5.0, 5.0]}, {"minimum_eV": 0.0, "height_A": -4.12, "nearest_neighbours_A": {"S": [2.68, 2.69, 2.69]}}]}, "structures": {"about": "Cartesian positions in Å, from r²SCAN+rVV10, of the guest and of 24 of the sheet's atoms about its way.", "cell": [[14.308, 0.0, 0.0], [-7.154, 12.391, 0.0], [0.0, 0.0, 19.0]], "empty": ["Ga 0.00 2.07 1.22", "Ga 0.00 2.07 -1.22", "S 1.79 1.03 2.29", "S 1.79 1.03 -2.29", "S 0.00 4.13 2.29", "S 0.00 4.13 -2.29", "Ga 1.79 -1.03 1.22", "Ga 1.79 -1.03 -1.22", "S 3.58 -2.07 2.29", "S 3.58 -2.07 -2.29", "Ga 3.58 2.07 1.22", "Ga 3.58 2.07 -1.22", "S -3.58 -2.07 2.29", "S -3.58 -2.07 -2.29", "Ga -3.58 2.07 1.22", "Ga -3.58 2.07 -1.22", "S -1.79 1.03 2.29", "S -1.79 1.03 -2.29", "Ga 0.00 -4.13 1.22", "Ga 0.00 -4.13 -1.22", "Ga -1.79 -1.03 1.22", "Ga -1.79 -1.03 -1.22", "S 0.00 -2.07 2.29", "S 0.00 -2.06 -2.29"], "landing_from_above": ["Mn 0.01 0.00 4.12", "Ga 0.00 2.08 1.20", "Ga 0.00 2.06 -1.24", "S 1.74 1.00 2.32", "S 1.79 1.04 -2.29", "S 0.00 4.13 2.29", "S 0.00 4.13 -2.29", "Ga 1.80 -1.04 1.20", "Ga 1.79 -1.03 -1.24", "S 3.57 -2.06 2.29", "S 3.58 -2.07 -2.29", "Ga 3.59 2.07 1.24", "Ga 3.59 2.07 -1.21", "S -3.57 -2.06 2.29", "S -3.58 -2.07 -2.29", "Ga -3.59 2.07 1.24", "Ga -3.60 2.07 -1.21", "S -1.73 1.00 2.33", "S -1.80 1.04 -2.29", "Ga 0.00 -4.15 1.24", "Ga 0.00 -4.15 -1.21", "Ga -1.80 -1.04 1.20", "Ga -1.79 -1.03 -1.24", "S 0.00 -2.00 2.33", "S 0.00 -2.08 -2.29"], "deepest_minimum": ["Mn 1.79 1.03 0.00", "Ga 0.09 2.02 1.45", "Ga 0.09 2.01 -1.45", "S 1.79 1.03 2.82", "S 1.79 1.03 -2.82", "S -0.01 4.16 2.32", "S -0.01 4.15 -2.32", "Ga 1.79 -0.93 1.45", "Ga 1.79 -0.93 -1.45", "S 3.60 -2.08 2.32", "S 3.59 -2.08 -2.32", "Ga 3.49 2.01 1.45", "Ga 3.49 2.01 -1.45", "S -3.57 -2.06 2.28", "S -3.57 -2.06 -2.29", "Ga -3.57 2.07 1.22", "Ga -3.57 2.07 -1.22", "S -1.81 1.03 2.32", "S -1.81 1.03 -2.32", "Ga 0.01 -4.13 1.22", "Ga 0.01 -4.13 -1.22", "Ga -1.78 -1.02 1.22", "Ga -1.77 -1.02 -1.22", "S -0.02 -2.08 2.32", "S -0.02 -2.08 -2.32"], "top_of_the_path": ["Mn 0.29 -0.16 0.98", "Ga -0.03 2.29 1.17", "Ga 0.00 2.11 -1.30", "S 1.75 1.13 2.38", "S 1.78 1.08 -2.37", "S 0.01 4.22 2.33", "S -0.02 4.19 -2.36", "Ga 2.14 -1.36 1.54", "Ga 1.53 -0.93 -1.13", "S 3.87 -2.23 2.56", "S 3.44 -2.00 -2.13", "Ga 3.54 2.04 1.24", "Ga 3.54 2.06 -1.21", "S -3.55 -2.07 2.30", "S -3.66 -2.09 -2.42", "Ga -3.57 2.07 1.14", "Ga -3.58 2.07 -1.28", "S -1.77 1.07 2.19", "S -1.79 1.05 -2.35", "Ga 0.03 -4.11 1.23", "Ga -0.02 -4.09 -1.23", "Ga -1.90 -1.10 1.11", "Ga -1.83 -1.07 -1.37", "S 0.06 -2.18 2.47", "S -0.06 -2.12 -2.44"]}, "run_times": ["relaxation with r²SCAN+rVV10 in our DFT code (4 atoms): 8 s on 8 vCPUs (AMD EPYC).", "starting structures, relaxed by the learned potential PET-MAD-S 1.6 (64 atoms): 28 s on 4 vCPUs (AMD EPYC).", "r²SCAN+rVV10 relaxations in our DFT code, with searches for lower electronic states, 11 runs (64 to 65 atoms): 24 to 409 s each on 16 vCPUs (AMD EPYC).", "a search for resting places and paths, by the learned potential PET-MAD-S 1.6 (65 atoms): 375 s on 8 vCPUs (AMD EPYC).", "r²SCAN+rVV10 climbing elastic band in our DFT code, with a search for lower electronic states at its top, 3 runs (65 atoms): 1,000 to 2,599 s each on 16 vCPUs (AMD EPYC, Intel Xeon).", "single points in our DFT code, with searches for lower electronic states, by r²SCAN+rVV10, rev-vdW-DF2, RPBE, 5 runs (1 to 65 atoms): 38 to 382 s each on 16 vCPUs (AMD EPYC).", "HSE06+rVV10 single point in our DFT code, started from r²SCAN+rVV10's, with searches for lower electronic states, 5 runs (1 to 65 atoms): 14 to 33 s each on one H200.", "single points in our DFT code, with searches for lower electronic states, by r²SCAN+rVV10 (64 atoms): 44 s on 16 vCPUs (AMD EPYC).", "r²SCAN+rVV10 relaxation of the solid metal in our DFT code (2 atoms): 13 s on 8 vCPUs (AMD EPYC)."]}